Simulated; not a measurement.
{"material": "amorphous HfO₂ on monolayer MoS₂", "family": "amorphous insulators on monolayer channels", "design": {"channel": "MoS2", "host": "Hf", "guest": null, "share": 0.2, "nitrogen": 0}, "what": "one periodic stack of amorphous HfO₂ and monolayer MoS₂, with two interfaces", "formula": "Hf37Mo12H8O78S24", "method": "A stack is periodic, with one perfect trigonal prismatic sheet of 12 formula units between the two faces of a film of the insulator. The film was melted and quenched alone by the learned potential PET-MAD, with every mass set to 25 u, and four hydrogens on each face, which extra anions balance (two H₂O in an oxide). Restraints kept it within 21 Å, the anions apart, and each hydrogen on an anion near its face. That potential, with D3's dispersion, laid the sheet on the film and set the stack's height. Then r²SCAN+rVV10 relaxed its atoms for up to about eight steps at Γ, and r²SCAN at one other k-point lined up the sheet and the film's middle by the potentials at their atoms. The insulator's edges are medians over 6 cells of the glass alone, which PET-MAD quenched and r²SCAN relaxed. They are from PBE0 with 1/ε∞ of exact exchange, in one snapshot of PET-MAD's zero-point and 300 K vibrations. The sheet is cut from the 2H crystal, as r²SCAN+rVV10 relaxes that. Its edges are the free sheet's in HSE06, each moved as spin–orbit coupling moves r²SCAN's. The code is our DFT code, but for the crystal, the spin–orbit shifts and the glass's ε∞, which are VASP's.", "check_against_measurements": {"summary": "This method failed its check, against 20 barriers for holes by photoemission on MoS₂ and WS₂ of one or more layers. A change of insulator was 1.31 eV off (root mean square), where 0.5 was allowed and predicting no change gives 1.28. The values were 1.0 eV off, and the worst, one each of TiO₂ and ZnO, 2.5 eV. Three changes of channel on silica were 0.95 eV off, against 0.57. Six conduction edges by internal photoemission were from 0.4 eV too low to 1.4 eV too high. These figures are from before hydrogen was tethered to the anions in the melt. The channel's gap, which the barrier for electrons subtracts, is unchecked, as are the density, the permittivity and the bonds.", "properties": {}}, "caveats": ["The barriers rest on the dipoles of the film's faces, which the potential and the assumed amount of hydrogen set, and the standard errors leave that out. The potential feels no long-range field, and nothing keeps a film unpolarised. So a stack's barriers are for the film's middle, between faces whose own can differ by 2 eV. An insulator that is grown on a sheet may meet it quite differently, and its screening of the sheet's gap isn't included.", "A stack has a gap if r²SCAN gives it over 0.3 eV at its one k-point. The others are averaged in, and the mean is unsound if they are the majority.", "By our own rule, a cell is partly crystallised if its cations' strongest Bragg peak is over half a perfect crystal's. Glassy ones have 0.15 to 0.4 of it, and some lie between.", "The hybrid's gaps of these glasses can miss those of real films by about 2 eV either way. Silica's is 9.9 eV against a measured 8.9 (Afanas'ev and Stesmans, 2000).", "The quick quench leaves defects in some films, such as molecules of water, or silicon with under four anions."], "against_photoemission": "In this design's estimate for four sheets, against channels of more than one layer, the barrier for holes is 0.36 eV above the median of 2 series of measurements (whose values span 0.2 eV).", "this_stack": {"electron_barrier_ev": 1.929, "hole_barrier_ev": 2.215, "r2scan_gap_at_one_k_point_ev": 2.147}, "mean_of_all_stacks": {"electron_barrier_ev": 2.431, "hole_barrier_ev": 1.713, "percent_with_a_gap": 100.0}, "partly_crystallised": false, "strongest_bragg_peak_of_the_cations": 0.267, "closest_pair_across_without_hydrogen": {"atoms": "S–O", "angstrom": 3.06}, "hydrogens_on_no_anion": 0, "quench_ps": 13.8, "structure_from_learned_potential": {"lattice_angstrom": [[11.0, 0.0, 0.0], [-5.5, 9.526, 0.0], [0.0, 0.0, 25.473]], "sites_fractional": [["Mo", 0.1674, 0.6746, 0.0561], ["S", 0.8344, 0.3412, 0.9947], ["S", 0.8351, 0.3442, 0.1149], ["Mo", 0.3343, 0.0072, 0.0565], ["S", 0.0021, 0.6762, 0.9948], ["S", 0.0004, 0.6746, 0.1168], ["Mo", 0.1673, 0.1745, 0.0566], ["S", 0.8342, 0.8412, 0.9954], ["S", 0.8342, 0.8412, 0.1173], ["Mo", 0.3345, 0.5087, 0.0566], ["S", 0.0011, 0.1738, 0.9952], ["S", 0.0002, 0.175, 0.1173], ["Mo", 0.5011, 0.8407, 0.0564], ["S", 0.1688, 0.5088, 0.9951], ["S", 0.1672, 0.5084, 0.1172], ["Mo", 0.501, 0.3413, 0.0562], ["S", 0.168, 0.0081, 0.9956], ["S", 0.1672, 0.0075, 0.1174], ["Mo", 0.6672, 0.6746, 0.0562], ["S", 0.3334, 0.3417, 0.9958], ["S", 0.3345, 0.3418, 0.1175], ["Mo", 0.8341, 0.0074, 0.0563], ["S", 0.5007, 0.6745, 0.9955], ["S", 0.5013, 0.675, 0.1175], ["Mo", 0.6673, 0.1735, 0.056], ["S", 0.3348, 0.8412, 0.9953], ["S", 0.3342, 0.8407, 0.1174], ["Mo", 0.8345, 0.51, 0.0551], ["S", 0.5006, 0.1734, 0.9955], ["S", 0.5017, 0.1748, 0.1173], ["Mo", 0.0006, 0.8409, 0.0562], ["S", 0.6666, 0.5085, 0.9948], ["S", 0.6683, 0.5086, 0.1168], ["Mo", 0.0022, 0.3417, 0.0557], ["S", 0.6677, 0.0068, 0.9952], ["S", 0.6678, 0.0079, 0.1173], ["O", 0.4108, 0.1924, 0.5062], ["O", 0.1798, 0.4828, 0.669], ["Hf", 0.3671, 0.2971, 0.4375], ["O", 0.202, 0.054, 0.3099], ["O", 0.8491, 0.28, 0.3511], ["Hf", 0.508, 0.3016, 0.655], ["O", 0.9395, 0.4716, 0.6631], ["Hf", 0.4905, 0.2904, 0.8156], ["O", 0.6678, 0.9293, 0.5499], ["O", 0.0059, 0.3958, 0.58], ["Hf", 0.82, 0.2837, 0.614], ["O", 0.9349, 0.5958, 0.561], ["Hf", 0.8724, 0.639, 0.3514], ["O", 0.9187, 0.2089, 0.4519], ["O", 0.5054, 0.1157, 0.6576], ["O", 0.5893, 0.3094, 0.7287], ["O", 0.778, 0.2177, 0.6927], ["O", 0.784, 0.7545, 0.3213], ["Hf", 0.3685, 0.5367, 0.3645], ["O", 0.3286, 0.309, 0.6857], ["Hf", 0.2751, 0.6458, 0.4885], ["O", 0.7243, 0.4479, 0.3293], ["O", 0.4048, 0.3224, 0.5921], ["O", 0.9696, 0.9991, 0.6851], ["O", 0.4829, 0.6606, 0.743], ["Hf", 0.4481, 0.8738, 0.3756], ["O", 0.7963, 0.3751, 0.4488], ["O", 0.2205, 0.2835, 0.4959], ["Hf", 0.7495, 0.5731, 0.5873], ["Hf", 0.6479, 0.657, 0.4767], ["Hf", 0.7426, 0.898, 0.3624], ["O", 0.8652, 0.4109, 0.7723], ["Hf", 0.0376, 0.2818, 0.5227], ["O", 0.1555, 0.3865, 0.3766], ["O", 0.5285, 0.1336, 0.8076], ["Hf", 0.9988, 0.9619, 0.4467], ["O", 0.1682, 0.5855, 0.7627], ["O", 0.4644, 0.2999, 0.8904], ["Hf", 0.0639, 0.8253, 0.5615], ["Hf", 0.3238, 0.9282, 0.6513], ["Hf", 0.2365, 0.1577, 0.5538], ["O", 0.9261, 0.055, 0.518], ["O", 0.9913, 0.6821, 0.7463], ["Hf", 0.6375, 0.2835, 0.5042], ["Hf", 0.4945, 0.751, 0.5753], ["Hf", 0.6187, 0.6841, 0.6906], ["O", 0.761, 0.8621, 0.4472], ["O", 0.9911, 0.5732, 0.4], ["O", 0.5414, 0.1036, 0.3371], ["O", 0.0562, 0.9943, 0.5875], ["O", 0.4784, 0.6004, 0.6297], ["Hf", 0.3658, 0.7372, 0.7665], ["O", 0.0215, 0.8258, 0.402], ["Hf", 0.1826, 0.8886, 0.3442], ["Hf", 0.9163, 0.6051, 0.4704], ["O", 0.2985, 0.2204, 0.7883], ["Hf", 0.1271, 0.5856, 0.6171], ["O", 0.773, 0.6204, 0.423], ["O", 0.3452, 0.5471, 0.2895], ["O", 0.0231, 0.2301, 0.7333], ["O", 0.2882, 0.9833, 0.5771], ["O", 0.1118, 0.7654, 0.6388], ["Hf", 0.2937, 0.4185, 0.6271], ["Hf", 0.0113, 0.4122, 0.7289], ["O", 0.6691, 0.3435, 0.5932], ["O", 0.1572, 0.9862, 0.499], ["O", 0.6816, 0.7084, 0.5598], ["O", 0.5435, 0.2881, 0.4274], ["Hf", 0.999, 0.8325, 0.6953], ["O", 0.9518, 0.035, 0.3757], ["O", 0.0313, 0.7359, 0.3045], ["O", 0.6875, 0.5005, 0.5111], ["Hf", 0.7689, 0.5113, 0.747], ["O", 0.5356, 0.7458, 0.3596], ["O", 0.6761, 0.9933, 0.7505], ["O", 0.6499, 0.4882, 0.8051], ["Hf", 0.9941, 0.3876, 0.4086], ["O", 0.2665, 0.5591, 0.5664], ["O", 0.6929, 0.8667, 0.6534], ["O", 0.477, 0.5122, 0.4325], ["Hf", 0.1488, 0.1843, 0.3405], ["Hf", 0.8306, 0.0627, 0.6993], ["O", 0.4007, 0.7985, 0.8384], ["O", 0.4729, 0.6647, 0.5028], ["O", 0.5605, 0.0792, 0.4832], ["O", 0.7939, 0.7144, 0.7257], ["O", 0.6535, 0.0, 0.4049], ["O", 0.0455, 0.9564, 0.7701], ["O", 0.0898, 0.4628, 0.4802], ["O", 0.8574, 0.1168, 0.6196], ["Hf", 0.3446, 0.9714, 0.4934], ["Hf", 0.859, 0.1852, 0.2845], ["Hf", 0.8432, 0.9347, 0.5885], ["O", 0.1401, 0.2577, 0.5889], ["Hf", 0.7327, 0.0435, 0.4816], ["Hf", 0.5815, 0.1053, 0.7377], ["O", 0.3202, 0.9267, 0.4161], ["O", 0.0454, 0.2126, 0.2818], ["O", 0.1881, 0.1215, 0.4147], ["Hf", 0.1661, 0.1482, 0.7307], ["O", 0.1424, 0.7374, 0.5002], ["O", 0.7785, 0.2199, 0.5352], ["O", 0.212, 0.0069, 0.6902], ["O", 0.6548, 0.5134, 0.6626], ["O", 0.3288, 0.8482, 0.3168], ["O", 0.9105, 0.7787, 0.5037], ["O", 0.395, 0.8342, 0.5251], ["O", 0.3158, 0.6699, 0.4115], ["O", 0.3535, 0.3385, 0.3587], ["O", 0.8818, 0.765, 0.6217], ["O", 0.3971, 0.9084, 0.7263], ["O", 0.7863, 0.2455, 0.2282], ["O", 0.3492, 0.7683, 0.6279], ["Hf", 0.6712, 0.2891, 0.3728], ["O", 0.7361, 0.9875, 0.297], ["H", 0.8133, 0.7864, 0.2858], ["H", 0.3773, 0.6292, 0.2681], ["H", 0.4877, 0.0922, 0.3058], ["H", 0.7997, 0.3044, 0.1984], ["H", 0.5158, 0.3761, 0.9143], ["H", 0.0846, 0.9328, 0.7995], ["H", 0.0638, 0.6608, 0.7578], ["H", 0.4564, 0.8934, 0.8507]]}, "structure_after_r2scan": {"lattice_angstrom": [[11.0, 0.0, 0.0], [-5.5, 9.526, 0.0], [0.0, 0.0, 25.473]], "sites_fractional": [["Mo", 0.1642, 0.7089, 0.0608], ["S", 0.8308, 0.3754, 0.9993], ["S", 0.8318, 0.3782, 0.1206], ["Mo", 0.3309, 0.0421, 0.0614], ["S", 0.9985, 0.7103, 0.9992], ["S", 0.9973, 0.709, 0.122], ["Mo", 0.1643, 0.209, 0.0612], ["S", 0.831, 0.8761, 0.9997], ["S", 0.8308, 0.8757, 0.1223], ["Mo", 0.331, 0.5423, 0.0611], ["S", 0.9979, 0.2087, 0.9996], ["S", 0.9976, 0.2094, 0.1223], ["Mo", 0.4975, 0.8755, 0.061], ["S", 0.165, 0.5426, 0.9995], ["S", 0.1643, 0.5423, 0.1222], ["Mo", 0.4975, 0.3752, 0.061], ["S", 0.1649, 0.0428, 0.9998], ["S", 0.164, 0.0423, 0.1226], ["Mo", 0.664, 0.7091, 0.0608], ["S", 0.3306, 0.3754, 0.9998], ["S", 0.3312, 0.3756, 0.1224], ["Mo", 0.8309, 0.0425, 0.061], ["S", 0.4973, 0.709, 0.9996], ["S", 0.4977, 0.709, 0.1223], ["Mo", 0.664, 0.2085, 0.061], ["S", 0.331, 0.876, 0.9997], ["S", 0.3306, 0.8749, 0.1224], ["Mo", 0.8311, 0.5436, 0.0601], ["S", 0.4974, 0.2075, 0.0002], ["S", 0.498, 0.209, 0.1226], ["Mo", 0.9979, 0.8761, 0.0609], ["S", 0.6632, 0.5422, 0.9992], ["S", 0.6646, 0.5426, 0.1219], ["Mo", 0.9984, 0.3759, 0.0606], ["S", 0.6641, 0.0421, 0.9996], ["S", 0.6639, 0.0418, 0.1223], ["O", 0.414, 0.1828, 0.5051], ["O", 0.1816, 0.4728, 0.6668], ["Hf", 0.3679, 0.2813, 0.4348], ["O", 0.1979, 0.0434, 0.3051], ["O", 0.8521, 0.2679, 0.3501], ["Hf", 0.5072, 0.2929, 0.6537], ["O", 0.942, 0.4618, 0.6619], ["Hf", 0.4926, 0.2823, 0.8134], ["O", 0.6708, 0.9221, 0.5499], ["O", 0.0079, 0.3871, 0.5784], ["Hf", 0.8214, 0.2752, 0.6125], ["O", 0.9346, 0.5852, 0.5598], ["Hf", 0.876, 0.6293, 0.3505], ["O", 0.9168, 0.1961, 0.45], ["O", 0.5008, 0.1062, 0.6566], ["O", 0.5882, 0.301, 0.7276], ["O", 0.7718, 0.2053, 0.6901], ["O", 0.7877, 0.7458, 0.3204], ["Hf", 0.3696, 0.5239, 0.3636], ["O", 0.3272, 0.2984, 0.6829], ["Hf", 0.2773, 0.6347, 0.4871], ["O", 0.7295, 0.4367, 0.3283], ["O", 0.4074, 0.3153, 0.5898], ["O", 0.9658, 0.9883, 0.6798], ["O", 0.4839, 0.6514, 0.7412], ["Hf", 0.4467, 0.8598, 0.3738], ["O", 0.7993, 0.3652, 0.448], ["O", 0.2138, 0.2604, 0.4915], ["Hf", 0.7492, 0.5637, 0.5857], ["Hf", 0.6485, 0.6456, 0.4751], ["Hf", 0.744, 0.8874, 0.3614], ["O", 0.8683, 0.4029, 0.7696], ["Hf", 0.0336, 0.2684, 0.5216], ["O", 0.1569, 0.3729, 0.3758], ["O", 0.5337, 0.1277, 0.8066], ["Hf", 0.0028, 0.9529, 0.4463], ["O", 0.1734, 0.5803, 0.761], ["O", 0.4615, 0.2949, 0.8874], ["Hf", 0.0655, 0.8146, 0.5598], ["Hf", 0.3221, 0.9172, 0.6504], ["Hf", 0.2392, 0.148, 0.5518], ["O", 0.9262, 0.0427, 0.5169], ["O", 0.9924, 0.6756, 0.7452], ["Hf", 0.6409, 0.2748, 0.5031], ["Hf", 0.4981, 0.7441, 0.5738], ["Hf", 0.619, 0.6756, 0.6887], ["O", 0.762, 0.8512, 0.446], ["O", 0.9922, 0.561, 0.3988], ["O", 0.5436, 0.0937, 0.3357], ["O", 0.0596, 0.9846, 0.5855], ["O", 0.4819, 0.5913, 0.6276], ["Hf", 0.3704, 0.7305, 0.7661], ["O", 0.0206, 0.8107, 0.4032], ["Hf", 0.1855, 0.8875, 0.3452], ["Hf", 0.9182, 0.5967, 0.4685], ["O", 0.3005, 0.2107, 0.7849], ["Hf", 0.1274, 0.5755, 0.615], ["O", 0.7727, 0.6093, 0.4212], ["O", 0.3403, 0.5379, 0.2898], ["O", 0.0226, 0.2207, 0.7315], ["O", 0.2899, 0.9724, 0.5758], ["O", 0.1113, 0.7548, 0.6379], ["Hf", 0.2959, 0.4113, 0.6239], ["Hf", 0.0176, 0.4069, 0.7277], ["O", 0.6702, 0.3333, 0.5916], ["O", 0.1608, 0.9751, 0.4975], ["O", 0.6846, 0.7001, 0.5575], ["O", 0.5463, 0.2763, 0.4259], ["Hf", 0.9969, 0.8234, 0.6932], ["O", 0.9547, 0.0245, 0.3755], ["O", 0.0365, 0.7326, 0.3053], ["O", 0.689, 0.4909, 0.5095], ["Hf", 0.7701, 0.5025, 0.7454], ["O", 0.5381, 0.7329, 0.3595], ["O", 0.675, 0.9836, 0.7492], ["O", 0.6543, 0.4797, 0.8041], ["Hf", 0.9965, 0.3761, 0.4075], ["O", 0.2696, 0.5497, 0.5651], ["O", 0.6921, 0.8581, 0.6524], ["O", 0.4751, 0.4966, 0.432], ["Hf", 0.148, 0.1722, 0.3382], ["Hf", 0.8312, 0.056, 0.6983], ["O", 0.4057, 0.7874, 0.8381], ["O", 0.4755, 0.6562, 0.5012], ["O", 0.564, 0.0705, 0.483], ["O", 0.7933, 0.704, 0.7239], ["O", 0.6511, 0.9864, 0.4041], ["O", 0.0367, 0.9495, 0.7672], ["O", 0.0946, 0.4492, 0.4787], ["O", 0.8624, 0.1115, 0.6183], ["Hf", 0.3493, 0.9623, 0.493], ["Hf", 0.8584, 0.1753, 0.2828], ["Hf", 0.8478, 0.9281, 0.589], ["O", 0.143, 0.2496, 0.5856], ["Hf", 0.733, 0.0309, 0.4803], ["Hf", 0.5804, 0.0954, 0.7364], ["O", 0.3238, 0.9144, 0.416], ["O", 0.0441, 0.2033, 0.2803], ["O", 0.1958, 0.0989, 0.4095], ["Hf", 0.1666, 0.1398, 0.7285], ["O", 0.144, 0.7239, 0.5003], ["O", 0.7838, 0.2106, 0.5339], ["O", 0.2087, 0.9955, 0.689], ["O", 0.656, 0.5038, 0.661], ["O", 0.3281, 0.8438, 0.3162], ["O", 0.9137, 0.7697, 0.5021], ["O", 0.3981, 0.824, 0.5235], ["O", 0.3155, 0.6564, 0.4099], ["O", 0.3534, 0.3257, 0.3567], ["O", 0.882, 0.7548, 0.6201], ["O", 0.3963, 0.898, 0.7253], ["O", 0.7835, 0.2408, 0.2289], ["O", 0.3508, 0.7598, 0.626], ["Hf", 0.6745, 0.2777, 0.3714], ["O", 0.7356, 0.9781, 0.2969], ["H", 0.8234, 0.7808, 0.2857], ["H", 0.3723, 0.6016, 0.2608], ["H", 0.4945, 0.0785, 0.3028], ["H", 0.8003, 0.3087, 0.202], ["H", 0.5078, 0.3644, 0.9141], ["H", 0.0613, 0.9191, 0.7988], ["H", 0.0653, 0.6566, 0.7577], ["H", 0.4643, 0.876, 0.855]]}, "definitions": "The barrier for holes is the channel's valence edge less the insulator's, and that for electrons is the insulator's conduction edge less the channel's. By our own rule, the glass's valence edge passes over one filled level for every 20 anions, which in oxides usually puts it 0.2 to 0.7 eV under the highest, and with nitrogen can put it further. Its conduction edge passes over up to as many empty levels that are spread over fewer than ten atoms.", "run_times": ["r²SCAN and HSE06 on the channel in our DFT code, 2 runs (3 to 12 atoms): 8 to 30 s each on 16 vCPUs (AMD EPYC, Intel Xeon).", "melt, quench and vibrations of the glass with PET-MAD, 6 runs (99 atoms): 858 to 1,550 s each on 4 vCPUs (AMD EPYC, Intel Xeon).", "r²SCAN relaxation of the glass in our DFT code, 6 runs (99 atoms): 121 to 575 s each on 16 vCPUs (AMD EPYC, Intel Xeon).", "levels of the glass in our DFT code, once with HSE06 and twice with dielectric-dependent PBE0, 6 runs (99 atoms): 457 to 883 s each on 16 vCPUs (AMD EPYC, Intel Xeon).", "melt and quench of the film with PET-MAD, 16 runs (123 atoms): 1,897 to 2,821 s each on 4 vCPUs (AMD EPYC).", "relaxation of the sheet on the film with PET-MAD and D3, 16 runs (159 atoms): 453 to 829 s each on 4 vCPUs (AMD EPYC).", "r²SCAN+rVV10 relaxation of the stack in our DFT code, 16 runs (159 atoms): 71 to 207 s each on 16 vCPUs (AMD EPYC, Intel Xeon)."]}